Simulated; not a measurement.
{"formula": "Cu2MgSiS4", "space_group": "I-42m", "property": "Bader charges", "method": {"name": "r²SCAN, with Bader's analysis of the density", "program": "our DFT code", "known_error": "In our tests on over 100 crystals, our DFT code's and VASP's mean charges of an element differed by 0.01 e in the median, and by about 0.3 e at most, in perchlorates, where our DFT code's match a calculation with all the electrons."}, "notes": ["A Bader charge is not an oxidation state: in a salt it's usually smaller, and in an alloy it also counts how the atoms share the space.", "Our own script averages the atoms' charges, and gives any maximum of the density on a bond between two like atoms of a non-metal or metalloid to those atoms.", "The remaining notes are on the crystal's structure and ground state.", "r²SCAN puts Cu's and Ag's filled d levels too high, so such a compound's gap is typically 0.6 to 1.1 eV too narrow, and can close."], "structure": {"cell": {"a": 5.391, "c": 10.228}, "sites": [["Cu", "4d", 0, 0.5, 0.25], ["Mg", "2a", 0, 0, 0], ["Si", "2b", 0, 0, 0.5], ["S", "8i", 0.2249, 0.2249, 0.3742]], "relaxed_in": "r²SCAN", "starting_structure": "a calculated one from the Open Quantum Materials Database"}, "values": {"mean_charges_e": {"Cu": 0.52, "Mg": 1.68, "Si": 2.64, "S": -1.34}, "mean_basin_volumes_Å3": {"Cu": 13.9, "Mg": 6.4, "Si": 6.0, "S": 27.1}}, "ground_state": {"method": "r²SCAN", "program": "our DFT code", "energy_above_hull_meV_per_atom": 3, "magnetic_order": "none"}, "run_times": {"this_property": ["Our DFT code, r²SCAN single point with Bader charges (8 atoms, 245 k-points): 10 s on 4 vCPUs (AMD EPYC)."]}}